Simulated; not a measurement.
{"film": "amorphous In–Zn oxide (In:Zn = 1:5)", "defect": "one added H", "method": "Plane-wave PAW DFT in VASP 6.6.1, with the potentials In_d, Ga_d_GW, Zn, O and H, at 450 eV, in a periodic amorphous cell of about 72 metal atoms, made self-consistent at the one k-point (¼, ¼, ¼). Each run begins with a rough one in PBEsol, which in a charged cell gives a BRMIX warning, as it starts from neutral atoms. Every run is a single point at a structure that r²SCAN relaxed in our DFT code, in a cell that a learned potential had quenched. A defect's structure is a minimum from a search about one site. It needn't be the lowest there, nor its charge the stable one. The cell has one defect for about 100 O, and a uniform background cancels any charge. Its O are matched to the perfect film's by the least movement, which also names any vacant site, and a distance from the defect is from the nearest of that site and its H. r²SCAN and LAK are meta-GGAs, and HSE06 is a screened hybrid. A hyperfine coupling, as ESR or ENDOR sees it, is between the cell's one unpaired electron and a nucleus, with the atoms at rest, scalar relativity and no spin–orbit coupling. It has an isotropic (Fermi contact) part and a dipolar one, and its principal values include both. The core's polarisation is included for O, and left out for the metals. The nuclear g-factors are 5.586 for ¹H, −0.758 for ¹⁷O, 1.231 for ¹¹⁵In, 1.344 for ⁶⁹Ga and 0.350 for ⁶⁷Zn, from PySCF's table. An atom's spin is that within its own sphere, so the atoms' spins add up to less than one, and H's small sphere holds only about 37% of a neutral H atom's. The spread is the share of the atoms over which the spin lies, by the participation ratio of their spins' sizes. The pattern's standard deviation is that in field of all the ESR lines together, resolved splittings included, from the couplings of all the cell's In, Ga and H, taken as those isotopes, over all directions, at a g of 2 and in a much greater field. It isn't one line's width, and where one nucleus gives most of it, ESR may see separate lines. In, Ga and Zn count as bonded to O within 2.65, 2.35 and 2.5 Å, and to H within 2.45, 2.2 and 2.25, and H to O within 1.3.", "film's_making": "The film is modelled by 6 cubic, periodic and stoichiometric cells of 150 atoms, with no surface and no hydrogen of their own. A learned potential cooled each from a melt, at 30 K/ps from 1,900 to 700 K, at no pressure. Most compositions were cooled more slowly, but those like this one then tend to crystallise. 2 more of this film's cells were dropped for beginning to crystallise. r²SCAN relaxed the cells to zero pressure, though a cube keeps a shear stress of about 1 GPa, and aged them: it put a vacancy (neutral, and +2) or a proton at each O, or a hydride beside each metal atom, relaxed, undid that and relaxed again, and kept any form that was over 0.04 eV lower with no O–O or metal–metal bond. A wider search can still find lower ones. A sputtered or ALD film isn't made so, and its structure may differ.", "known_errors": "Such a form is almost never the stable one, and many sites have none. Of about 2,100, 99% lay over the mean of the two neighbouring charges in HSE06, and a neutral H atom by 1.7 to 3.2 eV. In eight small radicals in r²SCAN, each element's largest principal values were on average within 3% of those of PySCF with all electrons. In another, whose spin lies in a p orbital of O, r²SCAN's isotropic part there was 50% too large, and HSE06's 4%. At a Zn with spin in its d shell, the core's term that is left out can exceed the isotropic coupling. In six defects' cells in r²SCAN, four k-points moved the largest isotropic coupling by at most 3%, though in three the gap closed, so a larger cell, which wasn't tried, might not hold the electron so. LAK's and HSE06's values are at r²SCAN's structure, and would differ at their own. No second code has repeated a film.", "lab_check": "Against the largest principal values at ten nuclei, of interstitial Zn in ZnSe, H in CaF₂, muonium in MgO and the radicals ZnH, GaO and InO, HSE06's median miss was 5%, with eight within 30%, which passes our bars of 15% and three quarters. r²SCAN's was 5%, and LAK's 6%. But the only Ga and In among them, in GaO and InO, were 46 and 68% too small in HSE06, 30 and 44% in r²SCAN, and 10 and 12% in LAK. We found no measured coupling of a vacancy, or in a film.", "series": "Hyperfine couplings: added H atoms in amorphous In–Zn oxide (In:Zn = 1:5)", "cell": {"name": "cell 4, site 76", "atoms_with_no_defect": "In12 Zn60 O78", "side_Å": 12.29, "film's_density_g/cm³": 5.92}, "charge": "0", "hydrogen_is": "H on metal", "about_this_form": ["This form is a minimum in r²SCAN, but not in HSE06. Relaxing it in HSE06 in our DFT code led to another structure, with a move of 0.8 Å and a formation energy about 0.1 eV lower. All values here, HSE06's included, are at r²SCAN's structure."], "electrons": "one fewer than O²⁻, OH⁻, H⁻ and H₂ need, as with a neutral H atom or a hole on O", "spin's_spread": {"r²SCAN": 0.067, "LAK": 0.068, "HSE06": 0.054}, "atom_with_the_most_spin_in_its_sphere": {"r²SCAN": "H 150", "LAK": "H 150", "HSE06": "H 150"}, "nuclei,_which_are_any_H_and_the_atoms_with_the_most_spin_or_contact_density": [{"nucleus": "¹H of atom 150", "neighbours_(and_how_many_O_each_metal_has)": "Zn at 1.67 Å (4 O), Zn at 1.74 Å (3 O); nearest O at 2.39 and 2.40 Å", "spin_in_s,_p_and_d": {"r²SCAN": "0.162 0.001 0.000", "LAK": "0.159 0.001 0.000", "HSE06": "0.202 0.000 0.000"}, "isotropic_coupling_MHz": {"HSE06": 773}, "principal_values_MHz": {"HSE06": [772, 773, 774]}}, {"nucleus": "¹⁷O of atom 128", "neighbours_(and_how_many_O_each_metal_has)": "Zn at 1.92 Å (4 O), Zn at 1.98 Å (4 O), In at 2.06 Å (5 O)", "from_the_defect_Å": 2.48, "in_the_perfect_film": "Zn at 1.92 Å (4 O), Zn at 1.95 Å (4 O), In at 2.06 Å (5 O)", "moved_from_there_Å": 0.15, "spin_in_s,_p_and_d": {"r²SCAN": "0.004 0.108 0.000", "LAK": "0.004 0.114 0.000", "HSE06": "0.004 0.110 0.000"}, "isotropic_coupling_MHz": {"HSE06": -27.6}, "principal_values_MHz": {"HSE06": [-6.6, -6.9, -69.1]}}, {"nucleus": "¹⁷O of atom 135", "neighbours_(and_how_many_O_each_metal_has)": "Zn at 1.88 Å (3 O), Zn at 1.95 Å (4 O), Zn at 1.97 Å (4 O)", "from_the_defect_Å": 2.62, "in_the_perfect_film": "Zn at 1.93 Å (4 O), Zn at 1.93 Å (4 O), Zn at 1.96 Å (4 O)", "moved_from_there_Å": 0.24, "spin_in_s,_p_and_d": {"r²SCAN": "0.002 0.083 0.000", "LAK": "0.002 0.086 0.000", "HSE06": "0.002 0.078 0.000"}, "isotropic_coupling_MHz": {"HSE06": -12.0}, "principal_values_MHz": {"HSE06": [2.8, 3.2, -41.9]}}, {"nucleus": "⁶⁷Zn of atom 51", "neighbours": "O at 1.93, 1.98, 2.01 and 2.11 Å; H at 1.67 Å; nearest metal In at 2.95 Å", "from_the_defect_Å": 1.67, "moved_from_there_Å": 0.07, "spin_in_s,_p_and_d": {"r²SCAN": "-0.010 0.002 0.081", "LAK": "-0.010 0.000 0.086", "HSE06": "-0.012 0.003 0.074"}, "isotropic_coupling_MHz": {"HSE06": -53.7}, "principal_values_MHz": {"HSE06": [-33.1, -59.6, -68.5]}}, {"nucleus": "⁶⁷Zn of atom 55", "neighbours": "O at 1.88, 1.93 and 1.95 Å; H at 1.74 Å; nearest metal Zn at 2.92 Å", "from_the_defect_Å": 1.74, "in_the_perfect_film": "O at 1.93, 1.96, 1.97 and 2.28 Å; nearest metal Zn at 2.84 Å", "moved_from_there_Å": 0.7, "spin_in_s,_p_and_d": {"r²SCAN": "-0.007 0.014 0.047", "LAK": "-0.008 0.013 0.048", "HSE06": "-0.009 0.017 0.044"}, "isotropic_coupling_MHz": {"HSE06": -43.7}, "principal_values_MHz": {"HSE06": [-26.2, -49.9, -55.1]}}, {"nucleus": "⁶⁷Zn of atom 29", "from_the_defect_Å": 2.41, "in_the_perfect_film": "O at 1.93, 1.96, 1.98 and 1.99 Å; nearest metal Zn at 2.99 Å", "moved_from_there_Å": 0.05, "spin_in_s,_p_and_d": {"r²SCAN": "-0.002 -0.002 0.007", "LAK": "-0.002 -0.002 0.007", "HSE06": "-0.003 -0.003 0.006"}, "isotropic_coupling_MHz": {"HSE06": -11.0}, "principal_values_MHz": {"HSE06": [-10.1, -10.6, -12.2]}}, {"nucleus": "¹¹⁵In of atom 7", "neighbours": "O at 2.05, 2.06, 2.10, 2.22 and 2.42 Å; nearest metal Zn at 2.92 Å", "from_the_defect_Å": 4.22, "in_the_perfect_film": "O at 2.06, 2.06, 2.11, 2.22 and 2.43 Å; nearest metal Zn at 2.93 Å", "moved_from_there_Å": 0.05, "spin_in_s,_p_and_d": {"r²SCAN": "-0.001 0.000 0.001", "LAK": "-0.001 0.000 0.001", "HSE06": "-0.001 0.001 0.001"}, "isotropic_coupling_MHz": {"HSE06": -23.8}, "principal_values_MHz": {"HSE06": [-19.4, -26.0, -26.1]}}], "ESR_pattern's_standard_deviation_mT": {"whole": {"r²SCAN": 12.5, "LAK": 12.7, "HSE06": 14.6}, "without_the_nucleus_that_adds_most": {"r²SCAN": 5.3, "LAK": 6.2, "HSE06": 4.7}}, "run_times": ["r²SCAN single point with spin, and hyperfine couplings, in VASP (151 atoms): 2,059 s on 16 vCPUs (AMD EPYC).", "LAK single point with spin, and hyperfine couplings, in VASP (151 atoms): 855 s on 16 vCPUs (Intel Xeon).", "HSE06 single point with spin, and hyperfine couplings, in VASP (151 atoms): 2,670 s on 32 vCPUs (AMD EPYC)."]}